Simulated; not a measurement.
{"formula": "NaVSi2O6", "space_group": "C2/c", "property": "the elastic constants, and the bulk, shear and Young's moduli", "method": {"name": "small strains, starting from the crystal as relaxed in PBE", "program": "our DFT code", "run_in": "PBE", "as_run": ["Our DFT code strained the relaxed crystal, in PBE."], "in_general": "The cell is strained slightly along each independent direction, its atoms are relaxed, and the elastic constants are read from the stresses, in the ground state's own method and magnetic order. The moduli are Hill's means for a dense polycrystal at 0 K. They say how a perfect crystal gives at first, and nothing of when it yields or breaks. Our DFT code, VASP or ABINIT gives the forces and stresses, and our own scripts fit the constants to them. Outside our DFT code they also relax the atoms, and they correct VASP's stress for its cutoff."}, "notes": ["Our DFT code strained the relaxed crystal, in PBE."], "values": {"bulk_modulus_in_GPa": 111, "shear_modulus_in_GPa": 66, "Young's_modulus_in_GPa": 165}, "structure": {"cell": {"a": 9.783, "b": 8.79, "c": 5.349, "beta": 106.67}, "sites": [["Na", "4e", 0, 0.1996, 0.25], ["V", "4e", 0, 0.5931, 0.25], ["Si", "8f", 0.2086, 0.0912, 0.7608], ["O", "8f", 0.1162, 0.4189, 0.1469], ["O", "8f", 0.1361, 0.257, 0.6948], ["O", "8f", 0.1483, 0.0079, 0.9857]], "relaxed_in": "PBE", "starting_structure": "a measured one from the Crystallography Open Database"}, "notes_on_the_results": {"notes": ["Elastic constants in GPa (atoms relaxed under strains of about 1%, x along a and y in the plane of a and b, averaged over magnetic domains): C₁₁ = 204, C₁₂ = 84.9, C₁₃ = 49.8, C₂₂ = 190, C₂₃ = 53.8, C₃₃ = 253, C₄₄ = 59.1, C₅₅ = 45.9, C₆₆ = 87.6, C₁₅ = 12.8, C₂₅ = 15.8, C₃₅ = 14.5, C₄₆ = −5.0.", "A polycrystal, by Hill's mean: bulk modulus 111 GPa, shear modulus 65.9 GPa, Young's modulus 165 GPa, Poisson's ratio 0.25."]}, "run_times": {"this_calculation": ["Our DFT code, PBE relaxation in a fixed cell for the elastic constants, 13 runs (40 atoms, 252 k-points, spin-polarised): from 3.7 min (6 steps) to 9.2 min (11 steps) on 16 vCPUs, summing to 78 min.", "Our DFT code, PBE single point for the elastic constants (40 atoms, 252 k-points, spin-polarised): 79 s on 16 vCPUs (AMD EPYC).", "Together these used 21 vCPU-hours."]}}